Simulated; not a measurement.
{"formula": "B2O3", "space_group": "Cmc2_1", "property": "spin–orbit splittings at the band edges", "method": {"name": "r²SCAN with spin–orbit coupling", "program": "dft", "known_error": "In our tests on 11 semiconductors with no atom heavier than tellurium, r²SCAN's split-off energies were typically 5% under the measured ones (in Carrier and Wei, arXiv:cond-mat/0403409), while its gaps are usually too narrow, and its spin splittings have had only one test against measurement (Sakano et al., arXiv:1205.3005)."}, "notes": ["The bands, and so the gap, were made self-consistent with spin–orbit coupling, with no atom moved.", "Coordinates of k are in the reciprocal axes of the conventional cell.", "The remaining notes are on the crystal's structure and ground state.", "The measured crystal that matches it was made under high pressure, and may be only metastable at normal pressure.", "A real form can lie above another if it is made at high pressure or temperature. DFT can also misrank two forms, as r²SCAN puts rutile above anatase, and hcp Co above bcc.", "The gap in r²SCAN is typically 20 to 30% too narrow, by our tests."], "caution": "The crystal's structure or ground state is in some doubt; see the notes after the results.", "values": {"r²SCAN_gap_without_the_coupling_eV": 9.36, "r²SCAN_gap_with_the_coupling_eV": 9.36, "valence_top_at": "near k = (0, 0.22, 0.38)", "conduction_bottom_at": "Γ", "valence_spin_splitting_meV": 5, "conduction_spin_splitting_meV": 0, "conduction_spin_splitting_coefficient_α_eV_Å": "under 0.05"}, "measured": ["Measured on B2O3 (α, hexagonal, P3121): band gap 9.0 eV.", "Measured on B2O3 (phase not stated): band gap 9.0 eV.", "Measured on B2O3 (amorphous): optical gap 7.2 eV (UV absorption edge)."], "structure": {"cell": {"a": 7.809, "b": 4.617, "c": 4.132}, "sites": [["B", "8b", 0.1651, 0.1591, 0], ["O", "4a", 0, 0.2453, 0.9325], ["O", "8b", 0.2091, 0.1304, 0.3505]], "relaxed_in": "r²SCAN", "starting_structure": "a measured one from the Crystallography Open Database"}, "ground_state": {"method": "r²SCAN", "program": "dft", "energy_above_hull_meV_per_atom": 11, "magnetic_order": "none"}, "notes_on_the_results": {"notes": ["Without the coupling, neither edge is a threefold level that lies clear of the other bands, so no split-off energy is given.", "Spins at the valence edge: the band's two branches lie 5.1 meV apart. The edge is a valley away from the k-points at which time reversal makes them meet, so it has no linear coefficient.", "Spins at the conduction edge: the band's two branches lie within 1 meV of each other. Near Γ they have no splitting that is linear in k, or one with a coefficient under 0.05 eV Å.", "The remaining notes are on the crystal's structure and ground state.", "The crystal lies 11 meV per atom above another structure of this formula, a measured one (COD 1510796) in space group P3_121."]}, "run_times": {"this_property": ["r²SCAN+SOC single point with band energies (10 atoms, 120 k-points, with a search for the band edges over many further k-points): 14 s on 16 vCPUs (AMD EPYC)."]}}